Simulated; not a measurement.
{"formula": "Ca6Zn5Al", "space_group": "Cmmm", "property": "plasma frequency and Fermi velocity", "method": {"name": "r²SCAN", "program": "The DFT code and BoltzTraP2 26.3.1", "known_error": "In our tests on 28 metals, its plasma frequencies missed the measured ones by 13% in the median and were mostly too high, most of all in the magnets Fe and FeSn, at 1.7 and 2.6 times the measured."}, "notes": ["BoltzTraP2 interpolated the bands from 5850 irreducible k-points. The sums over the Fermi surface are at 300 K, without spin–orbit coupling. The plasma frequency is Drude's, unscreened. All electrons are taken to have one mean free path λ, which isn't calculated. Correlations that make electrons heavier are left out."], "structure": {"cell": {"a": 5.145, "b": 15.514, "c": 7.413}, "sites": [["Ca", "4k", 0, 0, 0.2433], ["Ca", "8n", 0, 0.3316, 0.2482], ["Zn", "2b", 0.5, 0, 0], ["Zn", "4i", 0, 0.1675, 0], ["Zn", "4j", 0, 0.1584, 0.5], ["Al", "2c", 0.5, 0, 0.5]], "relaxed_in": "r²SCAN", "starting_structure": "a calculated one from the Alexandria database"}, "values": {"plasma_frequency_eV": 4.72, "rms_fermi_velocity_1e5_m_per_s": 5.95, "resistivity_times_mean_free_path_1e-16_ohm_m2": 14.3, "lowest_plasma_frequency_eV": 4.44, "highest_plasma_frequency_eV": 5.15, "resistivity_times_mean_free_path_along_best_axis_1e-16_ohm_m2": 12.3, "resistivity_times_mean_free_path_along_worst_axis_1e-16_ohm_m2": 15.7}, "ground_state": {"method": "r²SCAN", "program": "dft", "energy_above_hull_meV_per_atom": 33, "magnetic_order": "none"}, "notes_on_the_results": {"notes": ["The plasma frequency is 5.15 eV along c, 4.55 along b and 4.44 along a, with a root mean square of 4.72. On their own k-mesh, these sums have 0.59 states per eV and atom at the Fermi level.", "The resistivity times λ is 12.3 × 10⁻¹⁶ Ω m² along c, 15.5 along b and 15.7 along a, with a harmonic mean of 14.3."]}, "run_times": {"this_property": ["r²SCAN single point with band energies, 14 runs (12 atoms, 144 k-points): from 13 s (bands at 60 k-points) to 51 s (bands at 1,950 k-points) on 16 vCPUs (AMD EPYC), summing to 6.6 min.", "BoltzTraP2, band interpolation and Boltzmann transport, 5 runs (12 atoms): from 6 s (9 bands, 60 irreducible k-points) to 34 s (10 bands, 2,169 irreducible k-points) on 4 vCPUs (AMD EPYC), summing to 65 s.", "BoltzTraP2, band interpolation and Boltzmann transport (12 atoms, 10 bands, 5,850 irreducible k-points): 2.7 min on 32 vCPUs (AMD EPYC).", "Together these used 3.3 vCPU-hours."]}}